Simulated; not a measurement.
{"formula": "CsInP2O7", "space_group": "P2_1/c", "property": "infrared spectrum", "method": {"name": "r²SCAN, from the harmonic vibrations at Γ and the Born charges", "program": "dft", "known_error": "In our tests of r²SCAN on 200 measured infrared and Raman lines of 41 crystals, half of the frequencies were within 1.6% and nine in ten within 7%, soft ones worst, but no intensity was compared with a measurement."}, "notes": ["By symmetry, the optical modes are 33Ag + 33Bg, seen in Raman spectra alone; and 32Au + 31Bu, seen in infrared spectra alone.", "Only a few kinds of bond are examined in naming a mode's motion, so it may also stretch others.", "The lines are at their harmonic, transverse frequencies. Stability away from Γ wasn't calculated. Intensities are areas, averaged over directions and for a mole of the formula as it's written. A relative one has the largest as 100, and is null where symmetry forbids the line. Brackets give the direction of the field that is absorbed. Only the main shares of the kinetic energy are given.", "The remaining notes are on the crystal's structure and ground state.", "The gap in r²SCAN is typically 20 to 30% too narrow, by our tests."], "structure": {"cell": {"a": 7.756, "b": 10.424, "c": 8.648, "beta": 104.6}, "sites": [["Cs", "4e", 0.1944, 0.1968, 0.0443], ["In", "4e", 0.2382, 0.6012, 0.2577], ["P", "4e", 0.1327, 0.593, 0.8299], ["P", "4e", 0.4274, 0.6291, 0.6834], ["O", "4e", 0.0021, 0.0028, 0.2303], ["O", "4e", 0.0852, 0.7283, 0.7657], ["O", "4e", 0.1512, 0.5811, 0.006], ["O", "4e", 0.3193, 0.6009, 0.5156], ["O", "4e", 0.3249, 0.5575, 0.8007], ["O", "4e", 0.3861, 0.0724, 0.7741], ["O", "4e", 0.4419, 0.7291, 0.2272]], "relaxed_in": "r²SCAN", "starting_structure": "a measured one from the Crystallography Open Database"}, "values": {"infrared_active_lines": 63, "strongest_line_cm-1": 1159, "its_intensity_km_per_mol": 1567, "total_intensity_km_per_mol": 7329, "highest_polar_longitudinal_frequency_cm-1": 1253, "lines": [{"frequency_cm-1": 32, "symmetry": "Bg", "relative_intensity": null, "raman_active": true, "kinetic_energy": "O 57%, Cs 34%", "motion": "turns P₂O₇ groups"}, {"frequency_cm-1": 44, "symmetry": "Ag", "relative_intensity": null, "raman_active": true, "kinetic_energy": "Cs 89%"}, {"frequency_cm-1": 48, "symmetry": "Bu (⊥ b)", "relative_intensity": 0, "raman_active": false, "kinetic_energy": "Cs 91%"}, {"frequency_cm-1": 52, "symmetry": "Bg", "relative_intensity": null, "raman_active": true, "kinetic_energy": "Cs 84%"}, {"frequency_cm-1": 54, "symmetry": "Au (∥ b)", "relative_intensity": 0, "raman_active": false, "kinetic_energy": "Cs 79%"}, {"frequency_cm-1": 54, "symmetry": "Ag", "relative_intensity": null, "raman_active": true, "kinetic_energy": "Cs 67%, O 22%"}, {"frequency_cm-1": 59, "symmetry": "Bg", "relative_intensity": null, "raman_active": true, "kinetic_energy": "Cs 44%, O 42%"}, {"frequency_cm-1": 62, "symmetry": "Au (∥ b)", "relative_intensity": 0, "raman_active": false, "kinetic_energy": "Cs 66%, O 23%"}, {"frequency_cm-1": 67, "symmetry": "Ag", "relative_intensity": null, "raman_active": true, "kinetic_energy": "Cs 83%"}, {"frequency_cm-1": 69, "symmetry": "Bg", "relative_intensity": null, "raman_active": true, "kinetic_energy": "Cs 54%, O 24%, In 19%"}, {"frequency_cm-1": 71, "symmetry": "Bu (⊥ b)", "relative_intensity": 0, "raman_active": false, "kinetic_energy": "Cs 73%"}, {"frequency_cm-1": 73, "symmetry": "Au (∥ b)", "relative_intensity": 0, "raman_active": false, "kinetic_energy": "Cs 43%, O 35%"}, {"frequency_cm-1": 79, "symmetry": "Ag", "relative_intensity": null, "raman_active": true, "kinetic_energy": "Cs 35%, O 30%, In 26%"}, {"frequency_cm-1": 86, "symmetry": "Au (∥ b)", "relative_intensity": 0, "raman_active": false, "kinetic_energy": "O 45%, In 30%, P 20%"}, {"frequency_cm-1": 86, "symmetry": "Bg", "relative_intensity": null, "raman_active": true, "kinetic_energy": "Cs 56%, O 24%, In 15%"}, {"frequency_cm-1": 88, "symmetry": "Au (∥ b)", "relative_intensity": 0, "raman_active": false, "kinetic_energy": "Cs 62%, O 22%"}, {"frequency_cm-1": 89, "symmetry": "Ag", "relative_intensity": null, "raman_active": true, "kinetic_energy": "O 42%, In 31%, P 17%"}, {"frequency_cm-1": 94, "symmetry": "Bu (⊥ b)", "relative_intensity": 1, "raman_active": false, "kinetic_energy": "Cs 67%, In 16%"}, {"frequency_cm-1": 99, "symmetry": "Ag", "relative_intensity": null, "raman_active": true, "kinetic_energy": "O 56%, In 20%, P 18%"}, {"frequency_cm-1": 103, "symmetry": "Bg", "relative_intensity": null, "raman_active": true, "kinetic_energy": "O 59%, P 17%"}, {"frequency_cm-1": 111, "symmetry": "Au (∥ b)", "relative_intensity": 0, "raman_active": false, "kinetic_energy": "O 66%, P 20%"}, {"frequency_cm-1": 114, "symmetry": "Ag", "relative_intensity": null, "raman_active": true, "kinetic_energy": "O 65%, P 17%"}, {"frequency_cm-1": 117, "symmetry": "Bg", "relative_intensity": null, "raman_active": true, "kinetic_energy": "O 48%, In 39%"}, {"frequency_cm-1": 131, "symmetry": "Bu (⊥ b)", "relative_intensity": 0, "raman_active": false, "kinetic_energy": "O 81%", "motion": "bends P₂O₇ groups"}, {"frequency_cm-1": 138, "symmetry": "Bu (⊥ b)", "relative_intensity": 4, "raman_active": false, "kinetic_energy": "O 75%"}, {"frequency_cm-1": 141, "symmetry": "Au (∥ b)", "relative_intensity": 1, "raman_active": false, "kinetic_energy": "O 77%"}, {"frequency_cm-1": 143, "symmetry": "Ag", "relative_intensity": null, "raman_active": true, "kinetic_energy": "O 82%", "motion": "bends P₂O₇ groups"}, {"frequency_cm-1": 149, "symmetry": "Ag", "relative_intensity": null, "raman_active": true, "kinetic_energy": "O 55%, In 38%"}, {"frequency_cm-1": 150, "symmetry": "Bg", "relative_intensity": null, "raman_active": true, "kinetic_energy": "O 44%, In 33%, P 22%"}, {"frequency_cm-1": 155, "symmetry": "Bg", "relative_intensity": null, "raman_active": true, "kinetic_energy": "O 58%, In 24%, P 16%"}, {"frequency_cm-1": 157, "symmetry": "Bu (⊥ b)", "relative_intensity": 1, "raman_active": false, "kinetic_energy": "O 65%, In 23%"}, {"frequency_cm-1": 164, "symmetry": "Au (∥ b)", "relative_intensity": 0, "raman_active": false, "kinetic_energy": "In 55%, O 40%"}, {"frequency_cm-1": 164, "symmetry": "Ag", "relative_intensity": null, "raman_active": true, "kinetic_energy": "O 57%, In 36%"}, {"frequency_cm-1": 166, "symmetry": "Bu (⊥ b)", "relative_intensity": 1, "raman_active": false, "kinetic_energy": "O 80%, P 18%"}, {"frequency_cm-1": 170, "symmetry": "Au (∥ b)", "relative_intensity": 0, "raman_active": false, "kinetic_energy": "O 82%", "motion": "bends P₂O₇ groups"}, {"frequency_cm-1": 174, "symmetry": "Bg", "relative_intensity": null, "raman_active": true, "kinetic_energy": "O 70%, In 19%", "motion": "bends P₂O₇ groups"}, {"frequency_cm-1": 178, "symmetry": "Bu (⊥ b)", "relative_intensity": 3, "raman_active": false, "kinetic_energy": "O 78%, In 16%", "motion": "turns P₂O₇ groups"}, {"frequency_cm-1": 179, "symmetry": "Ag", "relative_intensity": null, "raman_active": true, "kinetic_energy": "O 57%, In 31%"}, {"frequency_cm-1": 184, "symmetry": "Au (∥ b)", "relative_intensity": 0, "raman_active": false, "kinetic_energy": "O 74%, In 18%"}, {"frequency_cm-1": 187, "symmetry": "Au (∥ b)", "relative_intensity": 10, "raman_active": false, "kinetic_energy": "O 53%, In 37%"}, {"frequency_cm-1": 191, "symmetry": "Bg", "relative_intensity": null, "raman_active": true, "kinetic_energy": "O 68%"}, {"frequency_cm-1": 191, "symmetry": "Bu (⊥ b)", "relative_intensity": 3, "raman_active": false, "kinetic_energy": "O 70%, P 18%"}, {"frequency_cm-1": 206, "symmetry": "Bu (⊥ b)", "relative_intensity": 0, "raman_active": false, "kinetic_energy": "In 71%, O 22%"}, {"frequency_cm-1": 212, "symmetry": "Ag", "relative_intensity": null, "raman_active": true, "kinetic_energy": "O 62%, In 26%"}, {"frequency_cm-1": 219, "symmetry": "Bg", "relative_intensity": null, "raman_active": true, "kinetic_energy": "In 57%, O 35%"}, {"frequency_cm-1": 233, "symmetry": "Au (∥ b)", "relative_intensity": 0, "raman_active": false, "kinetic_energy": "O 63%, In 27%"}, {"frequency_cm-1": 234, "symmetry": "Bu (⊥ b)", "relative_intensity": 16, "raman_active": false, "kinetic_energy": "O 51%, In 37%"}, {"frequency_cm-1": 235, "symmetry": "Ag", "relative_intensity": null, "raman_active": true, "kinetic_energy": "O 59%, P 21%, In 20%"}, {"frequency_cm-1": 246, "symmetry": "Ag", "relative_intensity": null, "raman_active": true, "kinetic_energy": "O 81%"}, {"frequency_cm-1": 252, "symmetry": "Au (∥ b)", "relative_intensity": 1, "raman_active": false, "kinetic_energy": "O 67%, P 20%"}, {"frequency_cm-1": 254, "symmetry": "Bg", "relative_intensity": null, "raman_active": true, "kinetic_energy": "O 62%, In 20%, P 18%"}, {"frequency_cm-1": 261, "symmetry": "Bu (⊥ b)", "relative_intensity": 2, "raman_active": false, "kinetic_energy": "O 78%"}, {"frequency_cm-1": 272, "symmetry": "Bg", "relative_intensity": null, "raman_active": true, "kinetic_energy": "O 80%"}, {"frequency_cm-1": 302, "symmetry": "Au (∥ b)", "relative_intensity": 0, "raman_active": false, "kinetic_energy": "O 90%", "motion": "bends P₂O₇ groups"}, {"frequency_cm-1": 302, "symmetry": "Bu (⊥ b)", "relative_intensity": 0, "raman_active": false, "kinetic_energy": "O 94%", "motion": "bends P₂O₇ groups"}, {"frequency_cm-1": 315, "symmetry": "Bg", "relative_intensity": null, "raman_active": true, "kinetic_energy": "O 93%", "motion": "bends P₂O₇ groups"}, {"frequency_cm-1": 315, "symmetry": "Au (∥ b)", "relative_intensity": 5, "raman_active": false, "kinetic_energy": "O 89%", "motion": "bends P₂O₇ groups"}, {"frequency_cm-1": 316, "symmetry": "Ag", "relative_intensity": null, "raman_active": true, "kinetic_energy": "O 91%", "motion": "bends P₂O₇ groups"}, {"frequency_cm-1": 317, "symmetry": "Bu (⊥ b)", "relative_intensity": 0, "raman_active": false, "kinetic_energy": "O 90%", "motion": "bends P₂O₇ groups"}, {"frequency_cm-1": 332, "symmetry": "Ag", "relative_intensity": null, "raman_active": true, "kinetic_energy": "O 89%", "motion": "bends P₂O₇ groups"}, {"frequency_cm-1": 339, "symmetry": "Au (∥ b)", "relative_intensity": 2, "raman_active": false, "kinetic_energy": "O 85%", "motion": "bends P₂O₇ groups"}, {"frequency_cm-1": 339, "symmetry": "Bg", "relative_intensity": null, "raman_active": true, "kinetic_energy": "O 87%", "motion": "bends P₂O₇ groups"}, {"frequency_cm-1": 341, "symmetry": "Ag", "relative_intensity": null, "raman_active": true, "kinetic_energy": "O 83%", "motion": "bends P₂O₇ groups"}, {"frequency_cm-1": 342, "symmetry": "Bu (⊥ b)", "relative_intensity": 5, "raman_active": false, "kinetic_energy": "O 82%", "motion": "stretches In–O"}, {"frequency_cm-1": 353, "symmetry": "Bg", "relative_intensity": null, "raman_active": true, "kinetic_energy": "O 76%"}, {"frequency_cm-1": 381, "symmetry": "Au (∥ b)", "relative_intensity": 5, "raman_active": false, "kinetic_energy": "O 91%", "motion": "bends P₂O₇ groups"}, {"frequency_cm-1": 385, "symmetry": "Bg", "relative_intensity": null, "raman_active": true, "kinetic_energy": "O 87%", "motion": "bends P₂O₇ groups"}, {"frequency_cm-1": 388, "symmetry": "Bu (⊥ b)", "relative_intensity": 0, "raman_active": false, "kinetic_energy": "O 89%", "motion": "bends P₂O₇ groups"}, {"frequency_cm-1": 395, "symmetry": "Ag", "relative_intensity": null, "raman_active": true, "kinetic_energy": "O 84%", "motion": "bends P₂O₇ groups"}, {"frequency_cm-1": 415, "symmetry": "Bu (⊥ b)", "relative_intensity": 2, "raman_active": false, "kinetic_energy": "O 90%", "motion": "bends P₂O₇ groups"}, {"frequency_cm-1": 417, "symmetry": "Bg", "relative_intensity": null, "raman_active": true, "kinetic_energy": "O 92%", "motion": "bends P₂O₇ groups"}, {"frequency_cm-1": 420, "symmetry": "Ag", "relative_intensity": null, "raman_active": true, "kinetic_energy": "O 92%", "motion": "bends P₂O₇ groups"}, {"frequency_cm-1": 420, "symmetry": "Au (∥ b)", "relative_intensity": 0, "raman_active": false, "kinetic_energy": "O 88%", "motion": "bends P₂O₇ groups"}, {"frequency_cm-1": 460, "symmetry": "Bg", "relative_intensity": null, "raman_active": true, "kinetic_energy": "O 83%, P 16%", "motion": "bends P₂O₇ groups"}, {"frequency_cm-1": 460, "symmetry": "Bu (⊥ b)", "relative_intensity": 1, "raman_active": false, "kinetic_energy": "O 79%, P 21%", "motion": "bends P₂O₇ groups"}, {"frequency_cm-1": 461, "symmetry": "Ag", "relative_intensity": null, "raman_active": true, "kinetic_energy": "O 78%, P 20%", "motion": "bends P₂O₇ groups"}, {"frequency_cm-1": 465, "symmetry": "Au (∥ b)", "relative_intensity": 0, "raman_active": false, "kinetic_energy": "O 78%, P 19%", "motion": "bends P₂O₇ groups"}, {"frequency_cm-1": 479, "symmetry": "Bu (⊥ b)", "relative_intensity": 7, "raman_active": false, "kinetic_energy": "O 65%, P 34%", "motion": "bends P₂O₇ groups"}, {"frequency_cm-1": 480, "symmetry": "Au (∥ b)", "relative_intensity": 0, "raman_active": false, "kinetic_energy": "O 70%, P 29%", "motion": "bends P₂O₇ groups"}, {"frequency_cm-1": 494, "symmetry": "Ag", "relative_intensity": null, "raman_active": true, "kinetic_energy": "O 74%, P 25%", "motion": "bends P₂O₇ groups"}, {"frequency_cm-1": 499, "symmetry": "Bg", "relative_intensity": null, "raman_active": true, "kinetic_energy": "O 72%, P 27%", "motion": "bends P₂O₇ groups"}, {"frequency_cm-1": 530, "symmetry": "Bu (⊥ b)", "relative_intensity": 24, "raman_active": false, "kinetic_energy": "O 61%, P 37%", "motion": "bends P₂O₇ groups"}, {"frequency_cm-1": 530, "symmetry": "Ag", "relative_intensity": null, "raman_active": true, "kinetic_energy": "O 61%, P 38%", "motion": "bends P₂O₇ groups"}, {"frequency_cm-1": 533, "symmetry": "Au (∥ b)", "relative_intensity": 0, "raman_active": false, "kinetic_energy": "O 60%, P 38%", "motion": "bends P₂O₇ groups"}, {"frequency_cm-1": 534, "symmetry": "Bg", "relative_intensity": null, "raman_active": true, "kinetic_energy": "O 60%, P 38%", "motion": "bends P₂O₇ groups"}, {"frequency_cm-1": 560, "symmetry": "Au (∥ b)", "relative_intensity": 2, "raman_active": false, "kinetic_energy": "O 67%, P 33%", "motion": "bends P₂O₇ groups"}, {"frequency_cm-1": 562, "symmetry": "Ag", "relative_intensity": null, "raman_active": true, "kinetic_energy": "O 72%, P 27%", "motion": "bends P₂O₇ groups"}, {"frequency_cm-1": 564, "symmetry": "Bu (⊥ b)", "relative_intensity": 9, "raman_active": false, "kinetic_energy": "O 67%, P 31%", "motion": "bends P₂O₇ groups"}, {"frequency_cm-1": 566, "symmetry": "Bg", "relative_intensity": null, "raman_active": true, "kinetic_energy": "O 70%, P 29%", "motion": "bends P₂O₇ groups"}, {"frequency_cm-1": 570, "symmetry": "Au (∥ b)", "relative_intensity": 1, "raman_active": false, "kinetic_energy": "O 77%, P 22%", "motion": "bends P₂O₇ groups"}, {"frequency_cm-1": 572, "symmetry": "Bu (⊥ b)", "relative_intensity": 3, "raman_active": false, "kinetic_energy": "O 77%, P 22%", "motion": "bends P₂O₇ groups"}, {"frequency_cm-1": 574, "symmetry": "Bg", "relative_intensity": null, "raman_active": true, "kinetic_energy": "O 79%, P 20%", "motion": "bends P₂O₇ groups"}, {"frequency_cm-1": 576, "symmetry": "Ag", "relative_intensity": null, "raman_active": true, "kinetic_energy": "O 77%, P 21%", "motion": "bends P₂O₇ groups"}, {"frequency_cm-1": 620, "symmetry": "Au (∥ b)", "relative_intensity": 0, "raman_active": false, "kinetic_energy": "O 74%, P 25%", "motion": "bends P₂O₇ groups"}, {"frequency_cm-1": 620, "symmetry": "Bu (⊥ b)", "relative_intensity": 4, "raman_active": false, "kinetic_energy": "O 77%, P 22%", "motion": "bends P₂O₇ groups"}, {"frequency_cm-1": 622, "symmetry": "Ag", "relative_intensity": null, "raman_active": true, "kinetic_energy": "O 74%, P 24%", "motion": "bends P₂O₇ groups"}, {"frequency_cm-1": 623, "symmetry": "Bg", "relative_intensity": null, "raman_active": true, "kinetic_energy": "O 76%, P 22%", "motion": "bends P₂O₇ groups"}, {"frequency_cm-1": 737, "symmetry": "Au (∥ b)", "relative_intensity": 6, "raman_active": false, "kinetic_energy": "P 51%, O 49%", "motion": "stretches P–O symmetrically"}, {"frequency_cm-1": 744, "symmetry": "Ag", "relative_intensity": null, "raman_active": true, "kinetic_energy": "P 52%, O 48%", "motion": "stretches P–O symmetrically"}, {"frequency_cm-1": 747, "symmetry": "Bu (⊥ b)", "relative_intensity": 2, "raman_active": false, "kinetic_energy": "P 50%, O 50%", "motion": "stretches P–O symmetrically"}, {"frequency_cm-1": 749, "symmetry": "Bg", "relative_intensity": null, "raman_active": true, "kinetic_energy": "P 50%, O 50%", "motion": "stretches P–O symmetrically"}, {"frequency_cm-1": 901, "symmetry": "Bu (⊥ b)", "relative_intensity": 73, "raman_active": false, "kinetic_energy": "O 79%, P 21%", "motion": "stretches P–O antisymmetrically"}, {"frequency_cm-1": 904, "symmetry": "Bg", "relative_intensity": null, "raman_active": true, "kinetic_energy": "O 78%, P 22%", "motion": "stretches P–O antisymmetrically"}, {"frequency_cm-1": 913, "symmetry": "Au (∥ b)", "relative_intensity": 0, "raman_active": false, "kinetic_energy": "O 79%, P 21%", "motion": "stretches P–O antisymmetrically"}, {"frequency_cm-1": 916, "symmetry": "Ag", "relative_intensity": null, "raman_active": true, "kinetic_energy": "O 78%, P 22%", "motion": "stretches P–O antisymmetrically"}, {"frequency_cm-1": 1014, "symmetry": "Bu (⊥ b)", "relative_intensity": 3, "raman_active": false, "kinetic_energy": "O 96%", "motion": "stretches P–O"}, {"frequency_cm-1": 1018, "symmetry": "Bg", "relative_intensity": null, "raman_active": true, "kinetic_energy": "O 97%", "motion": "stretches P–O"}, {"frequency_cm-1": 1022, "symmetry": "Ag", "relative_intensity": null, "raman_active": true, "kinetic_energy": "O 95%", "motion": "stretches P–O"}, {"frequency_cm-1": 1023, "symmetry": "Au (∥ b)", "relative_intensity": 0, "raman_active": false, "kinetic_energy": "O 95%", "motion": "stretches P–O"}, {"frequency_cm-1": 1056, "symmetry": "Au (∥ b)", "relative_intensity": 14, "raman_active": false, "kinetic_energy": "O 59%, P 41%", "motion": "stretches P–O antisymmetrically"}, {"frequency_cm-1": 1057, "symmetry": "Ag", "relative_intensity": null, "raman_active": true, "kinetic_energy": "O 59%, P 41%", "motion": "stretches P–O antisymmetrically"}, {"frequency_cm-1": 1060, "symmetry": "Bu (⊥ b)", "relative_intensity": 6, "raman_active": false, "kinetic_energy": "O 80%, P 20%", "motion": "stretches P–O"}, {"frequency_cm-1": 1061, "symmetry": "Au (∥ b)", "relative_intensity": 15, "raman_active": false, "kinetic_energy": "O 80%, P 20%", "motion": "stretches P–O"}, {"frequency_cm-1": 1068, "symmetry": "Ag", "relative_intensity": null, "raman_active": true, "kinetic_energy": "O 74%, P 26%", "motion": "stretches P–O"}, {"frequency_cm-1": 1069, "symmetry": "Bg", "relative_intensity": null, "raman_active": true, "kinetic_energy": "O 81%, P 19%", "motion": "stretches P–O symmetrically"}, {"frequency_cm-1": 1091, "symmetry": "Bg", "relative_intensity": null, "raman_active": true, "kinetic_energy": "O 59%, P 41%", "motion": "stretches P–O antisymmetrically"}, {"frequency_cm-1": 1092, "symmetry": "Bu (⊥ b)", "relative_intensity": 26, "raman_active": false, "kinetic_energy": "O 60%, P 40%", "motion": "stretches P–O antisymmetrically"}, {"frequency_cm-1": 1094, "symmetry": "Au (∥ b)", "relative_intensity": 79, "raman_active": false, "kinetic_energy": "O 60%, P 40%", "motion": "stretches P–O antisymmetrically"}, {"frequency_cm-1": 1101, "symmetry": "Ag", "relative_intensity": null, "raman_active": true, "kinetic_energy": "O 61%, P 38%", "motion": "stretches P–O antisymmetrically"}, {"frequency_cm-1": 1112, "symmetry": "Bg", "relative_intensity": null, "raman_active": true, "kinetic_energy": "O 59%, P 41%", "motion": "stretches P–O antisymmetrically"}, {"frequency_cm-1": 1114, "symmetry": "Bu (⊥ b)", "relative_intensity": 13, "raman_active": false, "kinetic_energy": "O 59%, P 41%", "motion": "stretches P–O antisymmetrically"}, {"frequency_cm-1": 1128, "symmetry": "Ag", "relative_intensity": null, "raman_active": true, "kinetic_energy": "O 62%, P 38%", "motion": "stretches P–O antisymmetrically"}, {"frequency_cm-1": 1159, "symmetry": "Bu (⊥ b)", "relative_intensity": 100, "raman_active": false, "kinetic_energy": "O 62%, P 38%", "motion": "stretches P–O antisymmetrically"}, {"frequency_cm-1": 1161, "symmetry": "Au (∥ b)", "relative_intensity": 0, "raman_active": false, "kinetic_energy": "O 60%, P 40%", "motion": "stretches P–O antisymmetrically"}, {"frequency_cm-1": 1165, "symmetry": "Bg", "relative_intensity": null, "raman_active": true, "kinetic_energy": "O 59%, P 41%", "motion": "stretches P–O antisymmetrically"}, {"frequency_cm-1": 1178, "symmetry": "Ag", "relative_intensity": null, "raman_active": true, "kinetic_energy": "O 62%, P 38%", "motion": "stretches P–O antisymmetrically"}, {"frequency_cm-1": 1218, "symmetry": "Bu (⊥ b)", "relative_intensity": 11, "raman_active": false, "kinetic_energy": "O 62%, P 38%", "motion": "stretches P–O antisymmetrically"}, {"frequency_cm-1": 1219, "symmetry": "Bg", "relative_intensity": null, "raman_active": true, "kinetic_energy": "O 61%, P 39%", "motion": "stretches P–O antisymmetrically"}, {"frequency_cm-1": 1237, "symmetry": "Au (∥ b)", "relative_intensity": 1, "raman_active": false, "kinetic_energy": "O 63%, P 37%", "motion": "stretches P–O antisymmetrically"}]}, "ground_state": {"method": "r²SCAN", "program": "dft", "energy_above_hull_meV_per_atom": 0, "magnetic_order": "none"}, "notes_on_the_results": {"notes": ["The Born charges, as means over directions and each element's atoms, are 1.35 for Cs, 3.59 for In, 3.53 for P and −1.71 for O. A line's dipole needn't follow from the mean Born charges, since their principal values run from −3.15 to −0.96 for O."]}, "run_times": {"this_property": ["r²SCAN DFPT Γ-point phonons, permittivity and Born charges with their ground state (44 atoms, 16 k-points, further k-points of its own for the field's response): 9.1 min on 16 vCPUs (Intel Xeon)."]}}